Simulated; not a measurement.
{"formula": "HgTe", "space_group": "P3_221", "property": "relaxed structure and formation energy", "method": {"name": "r²SCAN+rVV10", "program": "dft", "known_error": "On compounds with a large volume per atom in our tests, it missed measured formation enthalpies by 0.06 eV per atom and volumes by 1.7% on average. Its competing phases and elements may have used one too. Put on one zero, their energies agreed within 0.13 meV per atom in nine of ten, but about one magnetic run in fifty ended in another state."}, "notes": ["A learned potential took the relaxation's first steps, and DFT finished it. No distortion of lower symmetry was looked for, except any that an order of spins or orbitals brings, so the crystal may be unstable against one.", "The values with spin–orbit coupling rest on a further run, with no atom moved. All the others leave it out.", "The hull is built from a list of measured and predicted phases of these elements, in the same method. Most of those were relaxed by a learned potential and then loosely by DFT, which in a few left the potential's cell as it was.", "Without spin–orbit coupling, a narrow gap in r²SCAN+rVV10 of a compound of Sb, Te, Hg or Tl can be too wide as well as too narrow."], "caution": "Some of these results are doubtful; see the notes after them.", "structure": {"cell": {"a": 4.558, "c": 10.284}, "sites": [["Hg", "3a", 0.3374, 0, "2/3"], ["Te", "3b", 0.4695, 0, "1/6"]], "relaxed_in": "r²SCAN+rVV10", "before_relaxation": {"source": "a calculated one from the Materials Project", "space_group": "P3_221", "cell": {"a": 4.663, "c": 10.408}, "sites": [["Hg", "3a", 0.3117, 0, "2/3"], ["Te", "3b", 0.4863, 0, "1/6"]]}}, "values": {"formation_energy_eV_per_atom": -0.153, "energy_above_hull_meV_per_atom": 9, "cohesive_energy_eV_per_atom": 1.78, "band_gap_eV": 0.69, "gap_is_direct": false, "least_direct_gap_eV": 0.89, "density_g_per_cm3": 8.84, "volume_Å3_per_atom": 30.84, "magnetic_order": "none", "formation_energy_with_spin_orbit_eV_per_atom": -0.161, "band_gap_with_spin_orbit_eV": 0.65, "least_direct_gap_with_spin_orbit_eV": 0.7, "dimensions_of_bonding": 3, "is_polar": false, "nearest_neighbours_Å": {"Hg–Te": 2.73}, "neighbours": {"Hg": "4 Te (2 at 2.73 and 2 at 3.19 Å, the nearest two 166° apart) [HgTe₄, with angles of 88, 100, 105 and 166°; 2 more Te at 3.63 Å]", "Te": "4 Hg (2 at 2.73 and 2 at 3.19 Å, the nearest two 106° apart)"}, "lowest_mixture_of_other_formulas": [{"formula": "Hg5Te", "space_group": "Cmmm", "share_of_atoms": 0.6, "formation_energy_eV_per_atom": -0.007, "structure_is_from": "Alexandria"}, {"formula": "Te", "share_of_atoms": 0.4}], "energy_above_that_mixture_meV_per_atom": -148}, "measured": ["Measured on HgTe (F-43m): band gap 0.0 eV (300 K).", "Measured on HgTe (F-43m): band gap 0 eV (a semimetal, at an unstated temperature).", "Measured on HgTe (zincblende, F-43m): band gap 0.0 eV (298 K, zero-gap, direct).", "Measured on HgTe (F-43m): cohesive energy 1.6 eV per atom (298 K).", "Measured on HgTe (F-43m): cohesive energy 295 kJ/mol (heats of formation).", "Measured on HgTe (F-43m): density 8.17 g/cm³.", "Measured on HgTe (F-43m): formation enthalpy -7.6 kcal/mol (298 K).", "Measured on HgTe (F-43m): formation enthalpy -33.9 kJ/mol (298 K).", "Measured on HgTe (F-43m): volume 33.70 Å³/atom (diffraction).", "Measured on HgTe (F-43m): volume 33.85 Å³/atom (diffraction).", "Measured on HgTe (F-43m): volume 33.50 Å³/atom (diffraction)."], "notes_on_the_results": {"notes": ["With a gap as narrow as this crystal's, r²SCAN+rVV10 can put the wrong valley lowest, as it does in Ge.", "Through its 4 Te, Hg shares corners with 12 Hg (Hg–Te–Hg 93 to 157°).", "The formation energy is relative to solid Hg and trigonal Te.", "The crystal lies 9 meV per atom above another structure of this formula, a measured one (COD 1537778) in space group F-43m. That structure has a formation energy of −0.161 eV per atom and 34.8 Å³ per atom, and is listed with 2 atoms in its primitive cell. On its own mesh of k-points, that structure's gap is zero in r²SCAN+rVV10.", "No moments survive from a start with parallel spins.", "The band gap is indirect, from A to Γ. The least direct gap lies at a point near k = (0, 0, 0.06). Here k is in the reciprocal axes of the conventional cell."]}, "run_times": {"relaxation_and_ground_state": ["r²SCAN+rVV10 single point, 3 runs (6 atoms): from 5 s (72 k-points) to 8 s (256 k-points) on 4 vCPUs (AMD EPYC), summing to 20 s.", "r²SCAN+rVV10 relaxation, 3 runs (6 atoms): from 9 s (75 k-points, 7 steps) to 11 s (144 k-points, 6 steps) on 4 vCPUs (AMD EPYC), summing to 29 s.", "r²SCAN+rVV10 single point with band energies, 4 runs (6 atoms, 144 k-points): from 6 s (bands at 18 k-points) to 14 s (bands at 113 k-points) on 4 vCPUs (AMD EPYC), summing to 32 s.", "r²SCAN+rVV10+SOC single point with band energies (6 atoms, 72 k-points, bands at 10 k-points): 6 s on 16 vCPUs (AMD EPYC).", "Together these used 7.0 vCPU-minutes."]}}